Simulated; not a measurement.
{"formula": "RaGdAuSe3", "space_group": "Cmcm", "property": "relaxed structure and formation energy", "method": {"name": "r²SCAN+rVV10", "program": "dft", "known_error": "On compounds with a large volume per atom in our tests, it missed measured formation enthalpies by 0.06 eV per atom and volumes by 1.7% on average."}, "notes": ["DFT took every step of the relaxation. No distortion of lower symmetry was looked for, except any that an order of spins or orbitals brings, so the crystal may be unstable against one.", "The values with spin–orbit coupling rest on a further run, with no atom moved and the spins started along c. All the others leave it out.", "The hull is built from a list of measured and predicted phases of these elements, in the same method. Most of those were relaxed by a learned potential and then loosely by DFT, which in a few left the potential's cell as it was.", "In our tests the cohesive energies of 22 transition metals missed by 0.4 eV per atom on average, and a compound carries its elements' errors in proportion.", "A label such as Se1 counts that element's sites, in the structure's order.", "Our list of phases has no other structure of this formula, so none was compared.", "Nearly all the compounds of Ra from which the hull is built are copies of like elements' compounds, so a missing competing phase is likelier than usual.", "Radium has no stable isotope, so this crystal is radioactive.", "Its gap is called direct or indirect in the zone of the magnetic cell, which is twice as large as the crystal's primitive cell and folds its bands.", "The gap in r²SCAN+rVV10 is typically 20 to 30% too narrow, by our tests.", "r²SCAN+rVV10 can choose the wrong magnetic order, or give one to a crystal that really has none."], "structure": {"cell": {"a": 4.272, "b": 14.402, "c": 10.761}, "sites": [["Ra", "4c", 0, 0.2502, 0.25], ["Gd", "4a", 0, 0, 0], ["Au", "4c", 0, 0.5378, 0.25], ["Se", "4c", 0, 0.926, 0.25], ["Se", "8f", 0, 0.3639, 0.5481]], "relaxed_in": "r²SCAN+rVV10", "before_relaxation": {"source": "a guess, made by putting other elements into another crystal's structure, with its cell estimated from like compounds, by learned potentials and a fit to DFT's volumes", "space_group": "Cmcm", "cell": {"a": 4.318, "b": 14.503, "c": 10.916}, "sites": [["Ra", "4c", 0, 0.2491, 0.25], ["Gd", "4a", 0, 0, 0], ["Au", "4c", 0, 0.535, 0.25], ["Se", "4c", 0, 0.9214, 0.25], ["Se", "8f", 0, 0.3623, 0.5522]]}}, "values": {"formation_energy_eV_per_atom": -1.71, "energy_above_hull_meV_per_atom": 0, "cohesive_energy_eV_per_atom": 4.69, "band_gap_eV": 1.61, "gap_is_direct": false, "least_direct_gap_eV": 1.62, "density_g_per_cm3": 8.2, "volume_Å3_per_atom": 27.59, "magnetic_order": "antiferromagnetic", "kind_of_order_is_decided_in_this_method": true, "net_moment_μB_per_formula_unit": 0.0, "formation_energy_with_spin_orbit_eV_per_atom": -1.705, "band_gap_with_spin_orbit_eV": 1.54, "dimensions_of_bonding": 3, "is_polar": false, "nearest_neighbours_Å": {"Au–Se": 2.59, "Gd–Se": 2.89, "Ra–Se": 3.31}, "neighbours": {"Ra": "8 Se (2 at 3.31, 4 at 3.46 and 2 at 3.60 Å)", "Gd": "6 Se (2 at 2.89 and 4 at 2.95 Å) [GdSe₆ octahedron, angles 85 to 95°]", "Au": "4 Se (2 at 2.59 and 2 at 2.68 Å) [AuSe₄ tetrahedron, angles 106 to 114°]", "Se1": "2 Au at 2.68 Å, 2 Gd at 2.89 Å and 2 Ra at 3.31 Å", "Se2": "1 Au at 2.59 Å, 2 Gd at 2.95 Å and 3 Ra (2 at 3.46 and 1 at 3.60 Å)"}, "shortest_distances_of_other_pairs_Å": {"Gd–Au": 3.48, "Ra–Au": 3.73}, "lowest_mixture_of_other_formulas": [{"formula": "RaGd2Se4", "space_group": "Pnma", "share_of_atoms": 0.583, "formation_energy_eV_per_atom": -2.248, "structure_is_by_analogy": true}, {"formula": "RaSe3", "space_group": "P-42_1m", "share_of_atoms": 0.167, "formation_energy_eV_per_atom": -1.217, "structure_is_by_analogy": true}, {"formula": "Au", "share_of_atoms": 0.167}, {"formula": "RaSe", "space_group": "Fm-3m", "share_of_atoms": 0.083, "formation_energy_eV_per_atom": -2.251, "structure_is_by_analogy": true}], "energy_above_that_mixture_meV_per_atom": -8}, "notes_on_the_results": {"notes": ["Through its 8 Se, Ra shares faces with 2 Ra, edges with 4 Ra, 6 Gd and 3 Au, and corners with 4 Gd and 4 Au. Through its 6 Se, Gd shares edges with 6 Ra, 2 Gd and 4 Au, and corners with 4 Ra and 2 Gd (Gd–Se–Gd 137°). Through its 4 Se, Au shares edges with 3 Ra and 4 Gd, and corners with 4 Ra and 2 Au (Au–Se–Au 106°).", "The formation energy is relative to bcc Ra, ferromagnetic hcp Gd, fcc Au and trigonal Se.", "The relaxed crystal is itself among the listed phases, one built by analogy with a form of BaGdAuSe₃."]}, "run_times": {"relaxation_and_ground_state": ["r²SCAN+rVV10 single point, 9 runs (spin-polarised): from 1.8 min (12 atoms, 24 k-points, light settings) to 4.5 min (24 atoms, 12 k-points, light settings) on 4 vCPUs (Intel Xeon), summing to 29 min.", "r²SCAN+rVV10 single point, 7 runs (spin-polarised): from 38 s (12 atoms, 192 k-points) to 3.9 min (24 atoms, 96 k-points) on 16 vCPUs, summing to 12 min.", "r²SCAN+rVV10 relaxation (12 atoms, 48 k-points, spin-polarised, 8 steps): 3.3 min on 16 vCPUs (Intel Xeon).", "r²SCAN+rVV10 single point with band energies, 4 runs (24 atoms, spin-polarised): from 79 s (12 k-points, bands at 10 k-points) to 18 min (96 k-points, bands at 57 k-points) on 16 vCPUs, summing to 43 min.", "r²SCAN+rVV10+SOC single point with band energies (24 atoms, 12 k-points, bands at 10 k-points): 23 min on 16 vCPUs (Intel Xeon).", "Together these used 24 vCPU-hours."]}}